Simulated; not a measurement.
{"subject": "A step of wet etching: the Si–Si bond of SiF–Si under the dimer of a nine-atom cage cut from Si(100) and capped with H, attacked in water by peracetic acid, as an oxidant, with 3 further water molecules", "context": "The cluster is a free molecule that stands for one site of silicon, with no lattice to hold it. The etchant is met in mixtures of HF, H₂O₂ and acetic acid. Clusters and etchants are crossed systematically, so this needn't be a workable etch, and one step's rate isn't a film's etch rate.", "cluster_smiles": "F[Si:1]12[SiH2][SiH]3[SiH2][SiH]1[SiH2][SiH]([SiH2]3)[SiH2:2]2", "etchant_smiles": "[OH:3][O:4]C(C)=O", "numbered_atoms": "1 is the centre, 2 leaves it, and 3 or an atom like it attacks, and parts from 4. Protons on N, O, S and halogens are free to move, so the names are of the starting forms.", "total_charge": 0, "method": {"search": "A learned potential (OrbMol-v2), with a correction for the solvent that we fitted to DFT, searched at random for the complexes, intermediates and saddles, with protons passing directly or by way of the other molecules. It kept only paths on which the named etchant breaks the named bond, though a water may bind the centre too, and which leave the cluster's other bonds whole. So an attack by another of the molecules, on another bond or on a capping group may be faster. Most of that search ran on a quicker network that we taught to copy the potential, which then refined the lowest. All structures are closed shells, so no path by way of radicals, or of the solid's own electrons and holes, was searched.", "structures_and_vibrations": "B3LYP-D4 in PySCF, in a C-PCM continuum of water with SMD's radii (but at least 2 Å for metals), then converged the lowest candidates, followed each saddle downhill to both its ends by relaxations in short steps, and gave the vibrations, by differences of its forces. Its basis is def2-SVP on H to F, and def2-TZVP on heavier atoms without the main groups' f functions, with diffuse functions on N, chalcogens and halogens. Every structure, vibration and energy here is from DFT or beyond. ", "energies": "Final energies are single points by PySCF, in the def2-TZVPD basis with density fitting, in SMD's continuum of water at 25 °C, with SMD18's radii for Br and I and at least 2 Å for each metal. Elements past Kr have def2's scalar-relativistic core potentials, and there is no other relativity, no spin–orbit coupling and no counterpoise correction. The second continuum is C-PCM, with 1.2 times the van der Waals radii (1.32 Å for H, and at least 2.4 Å for metals) and no surface tensions. The values in a vacuum are on the same structures. There most ions with two or more negative charges don't bind their last electrons, which only the basis holds in. CCSD(T) is a composite estimate of its basis limit in a vacuum, with ωB97M-V's solvation energy added: Hartree–Fock in quadruple zeta, MP2's correlation extrapolated from triple and quadruple zeta (both by PySCF), and Psi4's DLPNO-CCSD(T) less its local MP2 in triple zeta, with its normal cut-offs, but for a tight one on pairs and looser ones on triples. The bases are jun-cc-pV(n+d)Z for H, B to F and Al to Cl, cc-pwCVnZ for the d block, and aug-cc-pwCVnZ less its highest diffuse shell for the heavier p block, with core potentials from Cu on. The d block's outer cores and the heavier p block's d shells are correlated, and other cores are frozen. On 14 small reactions of ours, the local approximation was 0.014 eV (0.6% of their mean size) from canonical CCSD(T) on average, and at most 0.04 eV (3%), and bound every complex a little too weakly.", "charges_and_bond_orders": "Charges, Wiberg's bond orders (both in intrinsic atomic orbitals) and frontier levels are ωB97M-V's in SMD. Atoms are numbered by their lines in that point's own structure, and angles are in degrees.", "free_energies": "A free energy adds to each method's energy the zero-point and thermal terms of a rigid rotor and harmonic oscillator, with Grimme's free-rotor entropy for soft modes, at 1 mol/L. Each state is the lowest arrangement that was found for it, with no symmetry number or entropy of conformers, so values are for one bond. Changes of conformer and of hydrogen bonds, the moves of protons away from an intermediate's centre or within the reactants' and products' complexes, and a metal's uptake of water are all taken to be fast.", "barriers_and_rates": "The barrier is the largest rise in free energy along the path, from the separate reactants, their complex, or any intermediate that is reached before that rise's top. B3LYP-D4, with estimated thermal terms, judges which minima off the path are so reached. But where such a minimum seemed deep enough to raise the barrier, and its way in lay within about 30 kJ/mol of that top, ωB97M-V at 25 °C settles it for all methods. Every method's barrier is along the path that is lowest by ωB97M-V, which needn't be its own lowest. Rates are Eyring's, with no tunnelling or recrossing. The continuum is that of pure water at 25 °C at every temperature, which is a rough stand-in for a hot or concentrated bath, and its own entropy is counted in the energy. Bringing molecules together costs a gas's entropy here, so a barrier from the separate reactants probably grows too fast with temperature, by roughly 15 kJ/mol in 100 K, and these rates give no reliable activation energy."}, "known_errors": "These calculations missed their check against measurements, in every method. On 31 measured rates of molecules in water, ωB97M-V's barriers are 13 kJ/mol (17%) off on average, which is over a hundredfold in rate. It orders 49 of 53 clearly different pairs of molecules' rates rightly, but its differences are about as far off as the measured ones are large. Against 19 etch rates of Si, Ge and their compounds, each taken as one site's barrier, it's 27 kJ/mol (30%) off, and orders only 16 of 21 clear pairs rightly, so it doesn't predict selectivities. Its 22 activation energies are 30 kJ/mol (51%) too low on average. No molecule tested an oxidation, fluoride's attack on Si, or any bond of Si or Ge but Si–O, and nothing tested HfO₂, ZrO₂, a low-k film or any III–V compound but AlN. For Si–Si and Si–H bonds, ωB97M-V's barriers are 4 kJ/mol (5%) off on average against five etch rates of silicon, in baths with no oxidant. In our oxidations by peroxides, ωB97M-V is on average 14 kJ/mol (about 12% of the barrier) above CCSD(T) at 100 highest saddles whose O–O is over 1.7 Å, by up to 49, but on average level with it at 292 shorter ones. So a barrier with a long O–O is probably too high, and its choice between two mechanisms with unlike O–O lengths is unreliable. The products' complex is the lowest oxidised form that was found, which may lie further steps beyond the last saddle. In our own tests, three new searches in place of the one, with an earlier and less thorough way of following them up, moved 102 barriers by 4 kJ/mol (6%) on average, 13 of them by over 10, and by at most 26. Converging and vibrating the structures again in a triple-zeta basis on every atom moved 21 smaller cases' barriers by 1.2 kJ/mol (1.4%) on average, and by at most 4. The forces leave out the grid's response. Adding it, on a finer grid, moved 34 structures' free energies by 0.3 kJ/mol on average (0.4% of a typical barrier), and by at most 3.", "separate_reactants": {"about": "The zero of every level is the cluster alone at 1 mol/L, and the etchant together with its waters at 1 mol/L, each in the continuum.", "cluster": {"centre": "Si2", "centre's_charge": 0.6, "centre's_neighbours": [{"atoms": "Si2–Si10", "group": "SiH₂(Si), which leaves", "length_ang": 2.354, "bond_order": 0.96, "charge": 0.2}, {"atoms": "Si2–F1", "group": "F", "length_ang": 1.648, "bond_order": 0.6, "charge": -0.58, "hydrogen_bonds_accepted": 0, "angle_from_the_leaving_atom": 113}, {"atoms": "Si2–Si3", "group": "SiH₂(Si)", "length_ang": 2.354, "bond_order": 0.96, "charge": 0.2, "angle_from_the_leaving_atom": 107}, {"atoms": "Si2–Si8", "group": "SiH(Si)(Si)", "length_ang": 2.38, "bond_order": 0.94, "charge": 0.01, "angle_from_the_leaving_atom": 106}], "highest_filled_eV": -8.915, "lowest_empty_eV": -0.143}, "etchant_with_its_waters": {"molecules": "C₂H₄O₃ + 3 H₂O", "highest_filled_eV": -11.032}}, "mechanism": "oxidation in several steps", "lowest_path_found": [{"point": "the reactants' complex", "molecules": "Si₉H₁₃F + C₂H₄O₃ + 3 H₂O", "free_energy_at_25_C_kJ_per_mol": {"ωB97M-V": 25.3, "PBE0-D3(BJ)": 29.4, "r²SCAN-D4": 27.8, "LC-ωPBE-D3(BJ)": 28.6, "ωB97M-V in C-PCM": 30.1}, "energy_without_thermal_terms_by_ωB97M-V_kJ_per_mol": -31.8, "centre": "Si2", "centre's_charge": 0.58, "centre's_neighbours": [{"atoms": "Si2–Si10", "group": "SiH₂(Si), which leaves", "length_ang": 2.353, "bond_order": 0.96, "charge": 0.21}, {"atoms": "Si2–F1", "group": "F", "length_ang": 1.656, "bond_order": 0.59, "charge": -0.57, "hydrogen_bonds_accepted": 1, "angle_from_the_leaving_atom": 114}, {"atoms": "Si2–Si3", "group": "SiH₂(Si)", "length_ang": 2.354, "bond_order": 0.96, "charge": 0.2, "angle_from_the_leaving_atom": 106}, {"atoms": "Si2–Si6", "group": "SiH(Si)(Si)", "length_ang": 2.376, "bond_order": 0.94, "charge": 0.02, "angle_from_the_leaving_atom": 108}]}, {"point": "saddle 1", "what": "Between the two ends of its descents, Si2–O11 forms and H40 moves from O11 to O18.", "unstable_mode_per_cm": "137i", "that_mode_mostly_changes": ["O11–H40", "Si2–O11", "O18–H40"], "free_energy_at_25_C_kJ_per_mol": {"ωB97M-V": 64.3, "PBE0-D3(BJ)": 66.1, "r²SCAN-D4": 58.6, "LC-ωPBE-D3(BJ)": 68.5, "ωB97M-V in C-PCM": 76.1}, "energy_without_thermal_terms_by_ωB97M-V_kJ_per_mol": 5.4, "centre": "Si2", "centre's_charge": 0.67, "centre's_neighbours": [{"atoms": "Si2–Si10", "group": "SiH₂(Si), which leaves", "length_ang": 2.358, "bond_order": 0.94, "charge": 0.2}, {"atoms": "Si2–F1", "group": "F", "length_ang": 1.675, "bond_order": 0.55, "charge": -0.57, "hydrogen_bonds_accepted": 1, "angle_from_the_leaving_atom": 126}, {"atoms": "Si2–Si3", "group": "SiH₂(Si)", "length_ang": 2.406, "bond_order": 0.88, "charge": 0.13, "angle_from_the_leaving_atom": 97}, {"atoms": "Si2–Si6", "group": "SiH(Si)(Si)", "length_ang": 2.374, "bond_order": 0.93, "charge": 0.01, "angle_from_the_leaving_atom": 109}, {"atoms": "Si2–O11", "group": "O(O)", "length_ang": 2.204, "bond_order": 0.22, "charge": -0.47, "hydrogen_bonds_accepted": 1, "angle_from_the_leaving_atom": 87}], "other_changing_bonds": [{"atoms": "O11–H40", "length_ang": 1.337, "bond_order": 0.31}, {"atoms": "O18–H40", "length_ang": 1.107, "bond_order": 0.53}]}, {"point": "intermediate 1", "what": "an adduct", "molecules": "Si₉C₂H₁₆O₃F⁻ + H₃O⁺ + 2 H₂O", "free_energy_at_25_C_kJ_per_mol": {"ωB97M-V": 61.4, "PBE0-D3(BJ)": 62.8, "r²SCAN-D4": 55.1, "LC-ωPBE-D3(BJ)": 66.7, "ωB97M-V in C-PCM": 75.3}, "energy_without_thermal_terms_by_ωB97M-V_kJ_per_mol": 1.2, "centre": "Si2", "centre's_charge": 0.72, "centre's_neighbours": [{"atoms": "Si2–Si10", "group": "SiH₂(Si), which leaves", "length_ang": 2.368, "bond_order": 0.93, "charge": 0.18}, {"atoms": "Si2–F1", "group": "F", "length_ang": 1.693, "bond_order": 0.52, "charge": -0.58, "hydrogen_bonds_accepted": 1, "angle_from_the_leaving_atom": 129}, {"atoms": "Si2–Si3", "group": "SiH₂(Si)", "length_ang": 2.432, "bond_order": 0.84, "charge": 0.11, "angle_from_the_leaving_atom": 95}, {"atoms": "Si2–Si6", "group": "SiH(Si)(Si)", "length_ang": 2.382, "bond_order": 0.92, "charge": -0.01, "angle_from_the_leaving_atom": 108}, {"atoms": "Si2–O11", "group": "O(O)", "length_ang": 1.998, "bond_order": 0.33, "charge": -0.48, "hydrogen_bonds_accepted": 1, "angle_from_the_leaving_atom": 91}]}, {"point": "saddle 2", "what": "Between the two ends of its descents, Si10–O11 forms, Si2–Si10 breaks, O11–O12 breaks and H32 moves from O18 to O12.", "unstable_mode_per_cm": "126i", "that_mode_mostly_changes": ["O11–O12", "Si10–O11", "Si2–O11"], "free_energy_at_25_C_kJ_per_mol": {"ωB97M-V": 74.1, "PBE0-D3(BJ)": 67.7, "r²SCAN-D4": 46.7, "LC-ωPBE-D3(BJ)": 86.4, "ωB97M-V in C-PCM": 90.0}, "energy_without_thermal_terms_by_ωB97M-V_kJ_per_mol": 18.9, "centre": "Si2", "centre's_charge": 0.78, "centre's_neighbours": [{"atoms": "Si2–Si10", "group": "SiH₂(Si), which leaves", "length_ang": 2.438, "bond_order": 0.8, "charge": 0.15}, {"atoms": "Si2–F1", "group": "F", "length_ang": 1.71, "bond_order": 0.5, "charge": -0.59, "hydrogen_bonds_accepted": 1, "angle_from_the_leaving_atom": 142}, {"atoms": "Si2–Si3", "group": "SiH₂(Si)", "length_ang": 2.437, "bond_order": 0.83, "charge": 0.11, "angle_from_the_leaving_atom": 92}, {"atoms": "Si2–Si6", "group": "SiH(Si)(Si)", "length_ang": 2.374, "bond_order": 0.92, "charge": -0.02, "angle_from_the_leaving_atom": 105}, {"atoms": "Si2–O11", "group": "O(O)", "length_ang": 1.816, "bond_order": 0.49, "charge": -0.5, "hydrogen_bonds_accepted": 1, "angle_from_the_leaving_atom": 77}], "other_changing_bonds": [{"atoms": "Si10–O11", "length_ang": 2.695, "bond_order": 0.09}, {"atoms": "O11–O12", "length_ang": 1.537, "bond_order": 0.86}]}, {"point": "the products' complex", "molecules": "Si₉H₁₃OF + C₂H₄O₂ + 3 H₂O", "free_energy_at_25_C_kJ_per_mol": {"ωB97M-V": -491.3, "PBE0-D3(BJ)": -463.9, "r²SCAN-D4": -474.2, "LC-ωPBE-D3(BJ)": -483.3, "ωB97M-V in C-PCM": -484.0}, "energy_without_thermal_terms_by_ωB97M-V_kJ_per_mol": -554.9, "centre": "Si2", "centre's_charge": 1.14, "centre's_neighbours": [{"atoms": "Si2–Si10", "group": "SiH₂(O)(Si), which leaves", "length_ang": 3.108, "bond_order": 0, "charge": 0.85}, {"atoms": "Si2–F1", "group": "F", "length_ang": 1.627, "bond_order": 0.63, "charge": -0.57, "hydrogen_bonds_accepted": 0}, {"atoms": "Si2–Si3", "group": "SiH₂(Si)", "length_ang": 2.362, "bond_order": 0.92, "charge": 0.16}, {"atoms": "Si2–Si6", "group": "SiH(Si)(Si)", "length_ang": 2.367, "bond_order": 0.91, "charge": -0.03}, {"atoms": "Si2–O11", "group": "O(Si)", "length_ang": 1.654, "bond_order": 0.72, "charge": -0.99, "hydrogen_bonds_accepted": 1}]}], "barrier": {"at_25_C_kJ_per_mol": {"ωB97M-V": 74.1, "PBE0-D3(BJ)": 67.7, "r²SCAN-D4": 58.6, "LC-ωPBE-D3(BJ)": 86.4, "ωB97M-V in C-PCM": 90.0}, "range_over_the_methods_kJ_per_mol": 31.4, "that_range_as_percent_of_ωB97M-V's_barrier": 42, "by_ωB97M-V_it_runs": "from the separate reactants to saddle 2", "its_parts_by_ωB97M-V_kJ_per_mol": {"energy_in_a_vacuum": 65.6, "the_continuum": -46.7, "zero_point_energy": -0.1, "thermal_enthalpy": 1.2, "minus_T_times_entropy": 54.1}, "the_same_rise_by_the_structures'_B3LYP-D4_kJ_per_mol": 69.8}, "rates": [{"celsius": 25, "barrier_by_ωB97M-V_kJ_per_mol": 74.1, "log10_of_the_rate_per_second_with_1_mol_per_L_of_etchant": {"ωB97M-V": -0.2, "PBE0-D3(BJ)": 0.9, "r²SCAN-D4": 2.5, "LC-ωPBE-D3(BJ)": -2.3, "ωB97M-V in C-PCM": -3.0}, "log10_of_the_dilute_rate_constant_from_the_separate_reactants_by_ωB97M-V_L_per_mol_s": -0.2}, {"celsius": 80, "barrier_by_ωB97M-V_kJ_per_mol": 84.7, "log10_of_the_rate_per_second_with_1_mol_per_L_of_etchant": {"ωB97M-V": 0.3, "PBE0-D3(BJ)": 1.3, "r²SCAN-D4": 2.5, "LC-ωPBE-D3(BJ)": -1.5, "ωB97M-V in C-PCM": -2.0}}], "net_reaction": {"about": "That bond's reaction with the neutral reagent, between separate molecules in the continuum with no explicit water, each at 1 mol/L but for water, which is pure. The path's own products may differ from these, as by taking up water. Against eight measured equilibria, ωB97M-V's net reactions are 28 kJ/mol (109%) too favourable for the four in which HF replaces a borate's OH, and 6 (47%) off on average for the rest.", "smiles": "CC(=O)OO + F[Si]12[SiH2][SiH]3[SiH2][SiH]([SiH2][SiH]1[SiH2]3)[SiH2]2 >> CC(=O)O + F[Si]12O[SiH2][SiH]3[SiH2][SiH]([SiH2][SiH]1[SiH2]3)[SiH2]2", "free_energy_at_25_C_kJ_per_mol": {"ωB97M-V": -511.3, "PBE0-D3(BJ)": -483.0, "r²SCAN-D4": -491.6, "LC-ωPBE-D3(BJ)": -503.0, "CCSD(T)": -514.6, "ωB97M-V in C-PCM": -511.4}, "energy_without_thermal_terms_by_ωB97M-V_kJ_per_mol": -519.3}, "starts_in_the_search": 7795, "series": ["A bond under the dimer of a nine-atom cage cut from Si(100) and capped with H, in which what changes is the centre's groups", "Si–Si bonds of a centre with F in cages cut from silicon, in which what changes is the site", "SiF–Si under the dimer of a nine-atom cage cut from Si(100) and capped with H with each etchant"], "structures_ang": {"the separate cluster": ["F -3.486 -0.109 1.124", "Si -1.876 0.014 0.792", "Si -1.090 2.230 0.892", "Si 0.781 2.036 -0.520", "Si 2.333 0.536 0.418", "Si 1.352 -1.550 0.894", "Si 0.312 -2.392 -1.038", "Si -1.350 -0.764 -1.395", "Si -0.238 1.053 -2.395", "Si -0.539 -1.249 2.261", "H -2.074 3.180 0.304", "H -0.768 2.658 2.279", "H 1.432 3.346 -0.802", "H 3.463 0.340 -0.533", "H 2.888 1.119 1.672", "H 2.357 -2.471 1.492", "H 1.226 -2.518 -2.205", "H -0.282 -3.726 -0.752", "H -2.542 -1.249 -2.143", "H -1.198 2.011 -3.009", "H 0.725 0.611 -3.438", "H -0.264 -0.537 3.537", "H -1.161 -2.568 2.563"], "the reactants' complex": ["F -1.429 0.080 -2.105", "Si -0.187 -0.868 -1.556", "Si 0.511 -2.412 -3.190", "Si 2.703 -2.785 -2.420", "Si 3.435 -0.552 -2.342", "Si 1.743 0.407 -1.016", "Si 2.300 -0.224 1.180", "Si 1.404 -2.394 1.251", "Si 2.659 -3.706 -0.252", "Si -0.747 -2.157 0.331", "O -0.863 1.191 0.844", "O -1.072 1.062 2.249", "C -2.377 1.082 2.594", "C -2.536 0.813 4.059", "O -3.280 1.272 1.805", "O -3.369 1.862 -0.939", "O -2.186 4.317 -1.159", "O -0.187 3.682 0.548", "H 0.559 -1.801 -4.548", "H -0.342 -3.629 -3.238", "H 3.498 -3.656 -3.329", "H 3.455 0.008 -3.722", "H 4.787 -0.381 -1.745", "H 1.555 1.868 -1.221", "H 3.779 -0.259 1.351", "H 1.734 0.665 2.225", "H 1.409 -3.024 2.601", "H 4.057 -3.828 0.248", "H 2.080 -5.077 -0.319", "H -1.307 -3.473 -0.083", "H -1.705 -1.506 1.257", "H -2.806 4.986 -0.831", "H -3.309 1.481 4.462", "H -1.592 0.938 4.604", "H -2.882 -0.227 4.172", "H -3.252 1.639 0.010", "H -2.756 1.262 -1.399", "H -2.677 3.456 -1.101", "H -0.880 4.006 -0.088", "H -0.579 2.164 0.754", "H 0.650 3.719 0.058"], "saddle 1": ["F -0.862 0.539 -2.379", "Si -0.169 -0.457 -1.224", "Si 0.706 -2.048 -2.803", "Si 2.560 -2.971 -1.694", "Si 3.616 -0.947 -1.141", "Si 1.832 0.203 -0.132", "Si 1.712 -0.800 1.997", "Si 0.438 -2.718 1.534", "Si 1.848 -4.093 0.245", "Si -1.320 -1.997 0.141", "O -1.187 1.135 -0.090", "O -1.054 0.906 1.313", "C -2.165 1.194 2.013", "C -2.012 0.776 3.444", "O -3.158 1.701 1.524", "O -0.086 3.179 -3.055", "O -3.088 4.168 0.099", "O -0.643 3.478 -0.514", "H 1.224 -1.401 -4.048", "H -0.264 -3.095 -3.244", "H 3.410 -3.874 -2.523", "H 4.084 -0.285 -2.393", "H 4.787 -1.078 -0.230", "H 2.012 1.680 -0.071", "H 3.072 -1.195 2.465", "H 1.115 0.066 3.045", "H -0.025 -3.454 2.745", "H 3.024 -4.507 1.062", "H 1.124 -5.335 -0.150", "H -1.817 -3.143 -0.669", "H -2.470 -1.477 0.927", "H -3.199 4.879 0.750", "H -0.961 0.786 3.759", "H -2.392 -0.255 3.533", "H -2.619 1.432 4.082", "H -0.341 2.237 -3.076", "H -0.669 3.615 -3.697", "H -3.230 3.337 0.600", "H -1.541 3.906 -0.344", "H -0.836 2.409 -0.295", "H -0.453 3.505 -1.505"], "intermediate 1": ["F -0.829 0.626 -2.338", "Si -0.205 -0.340 -1.096", "Si 0.654 -1.919 -2.734", "Si 2.514 -2.929 -1.711", "Si 3.607 -0.950 -1.079", "Si 1.849 0.185 -0.010", "Si 1.725 -0.897 2.079", "Si 0.447 -2.792 1.543", "Si 1.835 -4.126 0.192", "Si -1.311 -1.988 0.195", "O -1.142 1.117 -0.099", "O -1.015 0.892 1.306", "C -2.135 1.182 1.995", "C -1.979 0.806 3.436", "O -3.132 1.661 1.487", "O -0.398 3.285 -3.095", "O -3.076 4.217 0.240", "O -0.714 3.561 -0.548", "H 1.182 -1.254 -3.969", "H -0.323 -2.941 -3.218", "H 3.343 -3.801 -2.594", "H 4.079 -0.240 -2.303", "H 4.783 -1.135 -0.185", "H 2.079 1.652 0.131", "H 3.078 -1.301 2.562", "H 1.105 -0.067 3.144", "H -0.016 -3.571 2.728", "H 3.021 -4.577 0.976", "H 1.100 -5.352 -0.235", "H -1.820 -3.094 -0.665", "H -2.455 -1.534 1.034", "H -3.263 3.339 0.634", "H -0.928 0.837 3.751", "H -2.345 -0.228 3.552", "H -2.595 1.471 4.053", "H 0.494 3.483 -3.422", "H -0.452 2.310 -3.063", "H -3.736 4.330 -0.463", "H -1.634 3.945 -0.324", "H -0.816 2.549 -0.328", "H -0.578 3.586 -1.559"], "saddle 2": ["F -1.858 1.611 -0.275", "Si -0.369 0.794 -0.078", "Si 0.711 2.496 -1.449", "Si 2.701 3.003 -0.302", "Si 1.857 3.202 1.880", "Si 0.577 1.240 2.053", "Si 2.132 -0.486 2.403", "Si 2.976 -0.791 0.237", "Si 4.139 1.151 -0.387", "Si 1.002 -0.978 -1.039", "O -1.304 -0.708 0.328", "O -2.483 -0.507 1.293", "C -2.629 -1.532 2.147", "C -1.703 -2.702 2.048", "O -3.540 -1.423 2.955", "O -3.906 0.640 -1.867", "O -1.506 -2.251 -3.697", "O -2.823 -1.650 -1.573", "H 1.007 2.087 -2.855", "H -0.070 3.768 -1.547", "H 3.413 4.228 -0.771", "H 2.905 3.295 2.934", "H 1.005 4.421 1.982", "H -0.443 1.305 3.139", "H 3.183 -0.132 3.398", "H 1.465 -1.733 2.875", "H 3.863 -1.984 0.106", "H 5.312 1.353 0.512", "H 4.668 0.989 -1.772", "H 0.539 -2.392 -0.958", "H 1.287 -0.711 -2.479", "H -2.165 -1.392 -0.847", "H -1.759 -3.143 1.042", "H -1.981 -3.443 2.806", "H -0.666 -2.370 2.199", "H -3.292 1.127 -1.278", "H -4.782 0.726 -1.457", "H -0.854 -2.948 -3.519", "H -0.982 -1.498 -4.017", "H -3.342 -0.777 -1.754", "H -2.287 -1.886 -2.414"], "the products' complex": ["F -0.023 0.467 -2.480", "Si -0.711 -0.288 -1.213", "Si -2.858 -1.123 -1.735", "Si -2.924 -3.027 -0.356", "Si -0.800 -3.946 -0.770", "Si 0.614 -2.091 -0.441", "Si 0.797 -1.832 1.886", "Si -1.292 -1.004 2.576", "Si -3.032 -2.447 1.921", "Si -1.543 1.051 1.465", "O -0.868 0.891 -0.063", "O 2.538 2.562 -1.800", "C 2.749 1.358 -1.651", "C 3.252 0.467 -2.748", "O 2.573 0.741 -0.499", "O 2.154 2.151 1.643", "O 0.009 3.503 -1.049", "O 0.795 4.495 1.365", "H -3.924 -0.124 -1.461", "H -2.918 -1.541 -3.162", "H -4.048 -3.943 -0.697", "H -0.717 -4.443 -2.171", "H -0.468 -5.065 0.151", "H 1.919 -2.220 -1.137", "H 1.870 -0.871 2.251", "H 1.094 -3.141 2.527", "H -1.361 -0.786 4.048", "H -4.334 -1.787 2.219", "H -2.958 -3.699 2.724", "H -0.834 2.160 2.138", "H -2.970 1.425 1.294", "H -0.397 2.654 -0.791", "H 2.776 -0.521 -2.694", "H 3.080 0.931 -3.727", "H 4.336 0.323 -2.604", "H 2.351 1.374 0.265", "H 1.685 3.025 1.593", "H 0.413 4.222 0.492", "H 0.914 3.244 -1.327", "H 0.041 4.510 1.975", "H 3.016 2.343 2.040"]}, "run_times": ["search by a learned potential (OrbMol-v2) plus a model of solvation (41 atoms): 1,283 s on 32 vCPUs (AMD EPYC).", "convergence of saddles, with the descents to their ends, by B3LYP-D4 in C-PCM water, in PySCF, 2 runs (41 atoms): 2,524 to 2,647 s each on 32 vCPUs (AMD EPYC).", "relaxation of the lowest candidates by B3LYP-D4 in C-PCM water, in PySCF, 3 runs (41 atoms): 1,127 to 2,665 s each on 32 vCPUs (AMD EPYC, Intel Xeon).", "vibrations by B3LYP-D4 in C-PCM water, in PySCF, 17 runs (23 to 41 atoms): 450 to 1,633 s each on 32 vCPUs (AMD EPYC, Intel Xeon).", "search by a learned potential (OrbMol-v2) plus a model of solvation, 3 runs (18 to 24 atoms): 33 to 634 s each on 16 vCPUs (AMD EPYC, Intel Xeon).", "relaxation of the lowest candidates by B3LYP-D4 in C-PCM water, in PySCF, 2 runs (23 to 24 atoms): 75 to 89 s each on 16 vCPUs (AMD EPYC).", "relaxation of the lowest candidates by B3LYP-D4 in C-PCM water, in PySCF, 3 runs (8 to 18 atoms): 30 to 246 s each on 4 vCPUs (AMD EPYC).", "vibrations by B3LYP-D4 in C-PCM water, in PySCF (18 atoms): 214 s on 16 vCPUs (AMD EPYC).", "search by a learned potential (OrbMol-v2) plus a model of solvation, 2 runs (8 to 9 atoms): 22 to 279 s each on 4 vCPUs (AMD EPYC).", "vibrations by B3LYP-D4 in C-PCM water, in PySCF, 2 runs (8 to 9 atoms): 50 to 58 s each on 4 vCPUs (AMD EPYC).", "def2-TZVPD single points in PySCF, in four functionals in SMD water, and in ωB97M-V also in C-PCM and a vacuum, 5 runs (41 atoms): 1,184 to 1,943 s each on 16 vCPUs (AMD EPYC).", "def2-TZVPD single points in PySCF, in four functionals in SMD water, and in ωB97M-V also in C-PCM and a vacuum, 5 runs (8 to 24 atoms): 44 to 999 s each on 4 vCPUs (AMD EPYC, Intel Xeon)."]}